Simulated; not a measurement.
{"formula": "YNi2Al3", "space_group": "Cmcm", "property": "electric field gradients and quadrupole couplings", "method": {"name": "r²SCAN", "program": "our DFT code", "known_error": "In our tests on 74 crystals, 83 quadrupole couplings of various elements lay typically 10% from the measured ones, and within 25% four times in five, though small ones can be far off."}, "notes": ["The gradients are for atoms at rest. Vzz is the tensor's principal value of largest size. A coupling is the size of eQVzz/h, for the isotope's tabulated quadrupole moment Q (Stone, IAEA, INDC(NDS)-0833, 2021). A site's number counts its element's sites in the structure's order.", "The gradient at Ni is less sure than the known error says. In our repeats of gradients over 0.3 × 10²¹ V/m² that passed our other checks, our DFT code's and VASP's sizes differed by over a quarter at 17 of 48 sites of Ni and 12 of 44 of Ir, against 4% of all others."], "caution": "Some of these results are doubtful; see the notes after them.", "structure": {"cell": {"a": 9.688, "b": 7.781, "c": 5.077}, "sites": [["Y", "4c", 0, 0.1562, 0.25], ["Ni", "8e", 0.2925, 0, 0], ["Al", "4c", 0, 0.5495, 0.25], ["Al", "8g", 0.1911, 0.7789, 0.25]], "relaxed_in": "r²SCAN", "starting_structure": "a calculated one from the Alexandria database"}, "values": {"sites": {"Y": {"Vzz_1e21_V_per_m2": -4.58, "asymmetry": 0.31}, "Ni": {"Vzz_1e21_V_per_m2": -2.13, "asymmetry": 0.31, "isotope": "61Ni", "quadrupole_coupling_size_MHz": 8.33, "highest_NQR_line_MHz": 4.23}, "Al1": {"Vzz_1e21_V_per_m2": 2.63, "asymmetry": 0.99, "isotope": "27Al", "quadrupole_coupling_size_MHz": 9.32, "highest_NQR_line_MHz": 2.47}, "Al2": {"Vzz_1e21_V_per_m2": -2.62, "asymmetry": 0.72, "Vzz_axis": "at 35° to its shortest bond (to Ni)", "isotope": "27Al", "quadrupole_coupling_size_MHz": 9.28, "highest_NQR_line_MHz": 2.57}}}, "ground_state": {"method": "r²SCAN", "program": "our DFT code", "energy_above_hull_meV_per_atom": 45, "magnetic_order": "none"}, "notes_on_the_results": {"notes": ["By Löwdin's projections, Al1's p orbital along the axis of Vzz holds 0.76 electrons, and the two across it 0.85 each on average; Al2's p orbital along the axis of Vzz holds 0.89 electrons, and the two across it 0.79 each on average. These counts move charge from anions to cations, so they compare only between sites with like neighbours, and to about 0.03 electron. In our tests an imbalance of under 0.2 electron followed the gradient poorly.", "At Y and Ni, a coarser mesh of k-points may change the gradient by up to a quarter, or by 0.04 × 10²¹ V/m² where it is small.", "Where the asymmetry is near 1, Vzz's sign and axis say little.", "The remaining notes are on the crystal's structure and ground state.", "The crystal lies 45 meV per atom above another structure of this formula, one from the Materials Project in space group P6/mmm."]}, "run_times": {"this_property": ["Our DFT code, r²SCAN single point with electric field gradients, 2 runs (12 atoms): 8 s (480 k-points) and 11 s (1,000 k-points) on 16 vCPUs.", "Our DFT code, r²SCAN single point (12 atoms, 480 k-points): 5 s on 16 vCPUs (AMD EPYC).", "Together these used 6.4 vCPU-minutes."]}}